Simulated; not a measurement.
{"formula": "C7H5BrO3", "space_group": "P-1", "property": "electric field gradients and quadrupole couplings", "method": {"name": "r²SCAN+rVV10", "program": "dft", "known_error": "In our tests on 74 crystals, 83 quadrupole couplings of various elements lay typically 10% from the measured ones, and within 25% four times in five, though small ones can be far off."}, "notes": ["The gradients are for atoms at rest. Vzz is the tensor's principal value of largest size. A coupling is the size of eQVzz/h, for the isotope's tabulated quadrupole moment Q (Stone, IAEA, INDC(NDS)-0833, 2021). A site's number counts its element's sites in the structure's order.", "Our tests had no ²H. Where water or a CH₃, NH₃ or NH₄ group turns, a measured coupling is an average, and can be far smaller.", "The remaining notes are on the crystal's structure and ground state.", "In a crystal of molecules, the gap in r²SCAN+rVV10 was typically 35 to 45% narrower than by G₀W₀ in our tests."], "caution": "Some of these results are doubtful; see the notes after them.", "structure": {"cell": {"a": 6.879, "b": 6.967, "c": 8.009, "alpha": 82.38, "beta": 74.04, "gamma": 71.19}, "sites": [["C", "2i", 0.0253, 0.3672, 0.2205], ["C", "2i", 0.046, 0.2883, 0.3946], ["C", "2i", 0.0872, 0.1441, 0.7288], ["C", "2i", 0.1082, 0.807, 0.3121], ["C", "2i", 0.1306, 0.7377, 0.477], ["C", "2i", 0.243, 0.2454, 0.436], ["C", "2i", 0.261, 0.1702, 0.6035], ["H", "2i", 0.1035, 0.087, 0.8585], ["H", "2i", 0.1633, 0.5302, 0.927], ["H", "2i", 0.2814, 0.7007, 0.5101], ["H", "2i", 0.3747, 0.3325, 0.2141], ["H", "2i", 0.4126, 0.1356, 0.6343], ["O", "2i", 0.1601, 0.6017, 0.8096], ["O", "2i", 0.1771, 0.4032, 0.1074], ["O", "2i", 0.4156, 0.2743, 0.3229], ["Br", "2i", 0.3472, 0.8336, 0.1332]], "relaxed_in": "r²SCAN+rVV10", "starting_structure": "a measured one from the Crystallography Open Database"}, "values": {"sites": {"C1": {"Vzz_1e21_V_per_m2": 3.55, "asymmetry": 0.82}, "C2": {"Vzz_1e21_V_per_m2": -0.89, "asymmetry": 0.7}, "C3": {"Vzz_1e21_V_per_m2": 3.11, "asymmetry": 0.21}, "C4": {"Vzz_1e21_V_per_m2": 3.16, "asymmetry": 0.93}, "C5": {"Vzz_1e21_V_per_m2": 2.93, "asymmetry": 0.24}, "C6": {"Vzz_1e21_V_per_m2": -3.45, "asymmetry": 0.34}, "C7": {"Vzz_1e21_V_per_m2": 2.26, "asymmetry": 0.19}, "H1": {"Vzz_1e21_V_per_m2": 2.84, "asymmetry": 0.06, "isotope": "2H", "quadrupole_coupling_size_MHz": 0.196, "highest_NQR_line_MHz": 0.15}, "H2": {"Vzz_1e21_V_per_m2": 2.48, "asymmetry": 0.15, "isotope": "2H", "quadrupole_coupling_size_MHz": 0.172, "highest_NQR_line_MHz": 0.135}, "H3": {"Vzz_1e21_V_per_m2": 2.81, "asymmetry": 0.06, "isotope": "2H", "quadrupole_coupling_size_MHz": 0.194, "highest_NQR_line_MHz": 0.149}, "H4": {"Vzz_1e21_V_per_m2": 3.19, "asymmetry": 0.15, "isotope": "2H", "quadrupole_coupling_size_MHz": 0.221, "highest_NQR_line_MHz": 0.174}, "H5": {"Vzz_1e21_V_per_m2": 2.88, "asymmetry": 0.07, "isotope": "2H", "quadrupole_coupling_size_MHz": 0.199, "highest_NQR_line_MHz": 0.153}, "O1": {"Vzz_1e21_V_per_m2": 12.7, "asymmetry": 0.22, "isotope": "17O", "quadrupole_coupling_size_MHz": 7.87, "highest_NQR_line_MHz": 2.34}, "O2": {"Vzz_1e21_V_per_m2": -11.7, "asymmetry": 0.68, "isotope": "17O", "quadrupole_coupling_size_MHz": 7.24, "highest_NQR_line_MHz": 2.02}, "O3": {"Vzz_1e21_V_per_m2": 14.1, "asymmetry": 0.55, "isotope": "17O", "quadrupole_coupling_size_MHz": 8.71, "highest_NQR_line_MHz": 2.48}, "Br": {"Vzz_1e21_V_per_m2": 73.8, "asymmetry": 0.06, "Vzz_axis": "towards a neighbouring C", "isotope": "79Br", "quadrupole_coupling_size_MHz": 551, "highest_NQR_line_MHz": 276}}}, "ground_state": {"method": "r²SCAN+rVV10", "program": "dft", "energy_above_hull_meV_per_atom": 201, "magnetic_order": "none"}, "notes_on_the_results": {"notes": ["By Löwdin's projections, Br's p orbital along the axis of Vzz holds 1.21 electrons, and the two across it 1.94 each on average. These counts move charge from anions to cations, so they compare only between sites with like neighbours, and to about 0.03 electron. In our tests such counts followed large changes of a gradient, but not always those of about 10%.", "Where the asymmetry is near 1, Vzz's sign and axis say little."]}, "run_times": {"this_property": ["r²SCAN+rVV10 single point with electric field gradients (32 atoms, 120 k-points): 13 s on 16 vCPUs (AMD EPYC).", "r²SCAN+rVV10 single point (32 atoms, 120 k-points): 20 s on 16 vCPUs (AMD EPYC).", "Together these used 8.8 vCPU-minutes."]}}